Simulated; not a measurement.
{"formula": "Ca3Pt4Al7", "space_group": "C2/m", "property": "plasma frequency and Fermi velocity", "method": {"name": "r²SCAN", "program": "The DFT code and BoltzTraP2 26.3.1", "known_error": "In our tests on 28 metals, its plasma frequencies missed the measured ones by 13% in the median and were mostly too high, most of all in the magnets Fe and FeSn, at 1.7 and 2.6 times the measured."}, "notes": ["BoltzTraP2 interpolated the bands from 4591 irreducible k-points. The sums over the Fermi surface are at 300 K, without spin–orbit coupling. The plasma frequency is Drude's, unscreened. All electrons are taken to have one mean free path λ, which isn't calculated. Correlations that make electrons heavier are left out."], "values": {"plasma_frequency_eV": 3.8, "rms_fermi_velocity_1e5_m_per_s": 5.3, "resistivity_times_mean_free_path_1e-16_ohm_m2": 19.4, "lowest_plasma_frequency_eV": 2.62, "highest_plasma_frequency_eV": 4.95, "resistivity_times_mean_free_path_along_best_axis_1e-16_ohm_m2": 11.9, "resistivity_times_mean_free_path_along_worst_axis_1e-16_ohm_m2": 36.3}, "structure": {"cell": {"a": 15.522, "b": 4.278, "c": 9.389, "beta": 124}, "sites": [["Ca", "2a", 0, 0, 0], ["Ca", "4i", 0.3053, 0, 0.3003], ["Pt", "4i", 0.1151, 0, 0.8347], ["Pt", "4i", 0.3386, 0, 0.7141], ["Al", "2c", 0, 0, 0.5], ["Al", "4i", 0.1558, 0, 0.4236], ["Al", "4i", 0.3171, 0, 0.9758], ["Al", "4i", 0.497, 0, 0.704]], "relaxed_in": "r²SCAN", "starting_structure": "a calculated one from the Alexandria database"}, "ground_state": {"method": "r²SCAN", "program": "dft", "energy_above_hull_meV_per_atom": 48, "magnetic_order": "none"}, "notes_on_the_results": {"notes": ["The plasma frequency is 4.95 eV along b, 3.44 at 2° from the normal to the bc plane and 2.62 at 2° from c, with a root mean square of 3.80. On their own k-mesh, these sums have 0.36 states per eV and atom at the Fermi level.", "The resistivity times λ is 11.9 × 10⁻¹⁶ Ω m² along b, 23.0 at 2° from the normal to the bc plane and 36.3 at 2° from c, with a harmonic mean of 19.4."]}, "run_times": {"this_property": ["r²SCAN single point with band energies, 13 runs (14 atoms, 189 k-points): from 10 s (bands at 85 k-points) to 41 s (bands at 1,147 k-points) on 16 vCPUs (AMD EPYC), summing to 5.7 min.", "BoltzTraP2, band interpolation and Boltzmann transport, 4 runs (14 atoms, 8 bands): from 3 s (85 irreducible k-points) to 12 s (1,566 irreducible k-points) on 4 vCPUs (AMD EPYC), summing to 24 s.", "BoltzTraP2, band interpolation and Boltzmann transport (14 atoms, 8 bands, 4,591 irreducible k-points): 55 s on 32 vCPUs (AMD EPYC).", "Together these used 2.0 vCPU-hours."]}}